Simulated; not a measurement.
{"formula": "C12H22O4Pb", "space_group": "P-1", "property": "band gap under pressure", "method": {"name": "r²SCAN+rVV10, from cells of slightly less and more volume with the shape and atoms relaxed, at 0 K", "program": "dft", "known_error": "In our tests of r²SCAN on nine mostly stiff crystals without moments, the gap's dE/d ln V was on average 1.0 eV from the measured one and its dE/dP 7 meV per GPa, though a soft crystal's error per GPa can be many times that."}, "notes": ["Its molecules, chains or layers are only weakly bound to one another, so the modulus, and any slope per GPa, is rough.", "The slopes leave out spin–orbit coupling, which can change them.", "The remaining notes are on the crystal's structure and ground state.", "The gap in r²SCAN+rVV10 is typically 20 to 30% too narrow, by our tests.", "With spin–orbit coupling a gap in r²SCAN+rVV10 is usually too narrow, so it needn't be nearer the real one than the gap without."], "caution": "Some of these results are doubtful; see the notes after them.", "structure": {"cell": {"a": 4.591, "b": 7.131, "c": 20.38, "alpha": 86.55, "beta": 85.18, "gamma": 89.7}, "sites": [["Pb", "2i", 0.2207, 0.2521, 0.4647], ["H", "2i", 0.05, 0.4367, 0.2256], ["H", "2i", 0.0311, 0.3067, -0.0074], ["H", "2i", 0.111, 0.4504, 0.099], ["H", "2i", 0.1867, 0.8708, 0.9638], ["H", "2i", 0.1269, 0.6909, 0.301], ["H", "2i", 0.1873, 0.208, 0.2261], ["H", "2i", 0.1577, 0.7205, 0.1744], ["H", "2i", 0.2302, 0.8895, 0.8371], ["H", "2i", 0.2343, 0.2175, 0.0999], ["H", "2i", 0.2808, 0.9114, 0.7123], ["H", "2i", 0.2473, 0.9256, 0.2993], ["H", "2i", 0.3073, 0.6355, 0.9659], ["H", "2i", 0.2421, 0.1537, 0.8908], ["H", "2i", 0.2935, 0.9493, 0.1742], ["H", "2i", 0.2844, 0.1714, 0.7651], ["H", "2i", 0.3611, 0.6588, 0.8387], ["H", "2i", 0.3376, 0.1679, 0.6369], ["H", "2i", 0.4228, 0.6867, 0.7127], ["H", "2i", 0.4436, 0.8158, 0.0666], ["H", "2i", 0.3946, 0.379, 0.8929], ["H", "2i", 0.4306, 0.4094, 0.6392], ["H", "2i", 0.4222, 0.4, 0.7645], ["C", "2i", 0.0155, 0.7107, 0.7749], ["C", "2i", 0.0366, 0.3043, 0.0994], ["C", "2i", 0.0864, 0.736, 0.6494], ["C", "2i", 0.1141, 0.7252, 0.963], ["C", "2i", 0.16, 0.7425, 0.8378], ["C", "2i", 0.216, 0.7635, 0.7135], ["C", "2i", 0.2774, 0.7514, 0.4224], ["C", "2i", 0.3221, 0.7794, 0.2991], ["C", "2i", 0.3602, 0.8015, 0.1737], ["C", "2i", 0.4485, 0.2302, 0.8894], ["C", "2i", 0.4816, 0.7331, 0.3611], ["C", "2i", 0.5121, 0.7481, 0.2358], ["O", "2i", 0.1721, 0.9099, 0.4348], ["O", "2i", 0.1705, 0.3269, 0.3495], ["O", "2i", 0.2106, 0.6066, 0.4602], ["O", "2i", 0.2324, 0.7796, 0.5949]], "relaxed_in": "r²SCAN+rVV10", "starting_structure": "a measured one from the Crystallography Open Database"}, "values": {"gap_slope_with_pressure_meV_per_GPa": 58.7, "gap_slope_with_log_volume_eV": -0.77, "least_direct_gap_slope_with_log_volume_eV": 0.34, "hydrostatic_bulk_modulus_GPa": 13.1}, "ground_state": {"method": "r²SCAN+rVV10", "program": "dft", "energy_above_hull_meV_per_atom": 56, "band_gap_eV": 4.62, "band_gap_with_spin_orbit_eV": 4.35, "magnetic_order": "none"}, "notes_on_the_results": {"notes": ["With 2% less and more volume (steps of 0.02 in ln V), and the shape and atoms relaxed, the pressure changes by +0.29 and −0.24 GPa, which is a bulk modulus of 13.1 GPa. Each 1% of volume changes a by 0.59%, b by 0.25% and c by 0.17%, and the angles too.", "The r²SCAN+rVV10 gap changes by +19 meV when squeezed and by −12 meV when stretched, so dE/d ln V is −0.77 eV and dE/dP is 58.7 meV per GPa. The two sides differ, so that slope is rough.", "The least direct gap changes by −4 meV when squeezed and by +9 meV when stretched, so its dE/d ln V is 0.34 eV and its dE/dP is −25.8 meV per GPa. The two sides differ, so that slope is rough.", "A slope of under 1 eV in the volume is within the method's error, so even its sign is unsure."]}, "run_times": {"this_property": ["r²SCAN+rVV10 relaxation in a fixed cell, 11 runs (78 atoms, 64 k-points): from 27 s (1 step) to 1.8 min (9 steps) on 16 vCPUs (AMD EPYC), summing to 14 min.", "r²SCAN+rVV10 single point with band energies, 3 runs (78 atoms, 18 k-points, bands at 48 k-points): 20 to 28 s each on 16 vCPUs (AMD EPYC), summing to 69 s.", "Together these used 4.1 vCPU-hours."]}}